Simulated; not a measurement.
{"formula": "Au5Sn2Sb2", "space_group": "C2/m", "property": "optical response and colour of a metal", "method": {"name": "r²SCAN+rVV10", "program": "dft", "known_error": "In our tests on 21 metals, its reflectance near 633 nm missed the measured one by 4 percentage points in the median, but by 19 to 28 in copper, TiN and AuAl₂, and in an earlier test by 38 in VN."}, "notes": ["The spectrum is that of independent particles, without local fields or spin–orbit coupling. The free electrons' damping isn't calculated, but taken as 0.1 eV. The transitions between bands are smeared by 0.1 eV, and their lifetimes, which would smooth peaks and dips, are left out.", "A reflectance is a flat surface's at normal incidence, and the colour is that of its mirror reflection in daylight. They and ε are means over polarisations. The film is free-standing and has that mean ε, and the sunlight is AM1.5G. The sphere is far smaller than the wavelength, and a value for a range is a mean over photon energy.", "r²SCAN+rVV10 puts the filled d bands of Au too high, so any transitions from them begin too low, in a true metal by some tenths of an eV.", "The lowest plasmon is taken as the first energy at which ε₁ rises through zero with an ε₂ under 2, or under 5 if that zero is sharp. The strongest peak of energy loss can lie far higher. Over 8 eV ε₁ often grazes zero, so the plasmon can be many eV wide, and another zero could have counted. Its energy hasn't been tested against measurement."], "structure": {"cell": {"a": 14.663, "b": 4.444, "c": 8.874, "beta": 132.75}, "sites": [["Au", "2a", 0, 0, 0], ["Au", "4i", 0.1354, 0, 0.5381], ["Au", "4i", 0.364, 0, 0.9653], ["Sn", "4i", 0.3715, 0, 0.6537], ["Sb", "4i", 0.1161, 0, 0.8282]], "relaxed_in": "r²SCAN+rVV10", "starting_structure": "a calculated one from the Alexandria database"}, "values": {"unscreened_plasma_energy_of_free_electrons_eV": 4.75, "least_unscreened_plasma_energy_over_polarisations_eV": 3.69, "polarisation_of_plasmon_and_onset": "in the direction in which the crystal conducts best", "lowest_plasmon_eV": 11.29, "interband_onset_eV": null, "reflectance_percent": {"450 nm": 62, "550 nm": 63, "633 nm": 63, "650 nm": 63}, "permittivity_at_633_nm": {"ε1": -7.9, "ε2": 26}, "interband_ε2": {"0.5 eV": 90, "0.75 eV": 55, "1 eV": 41, "1.25 eV": 36, "1.5 eV": 28, "2 eV": 25, "3 eV": 14, "5 eV": 4.7}, "plasmonic_quality_−ε1/ε2_at_633_nm": 0.31, "colour_CIELAB": {"L*": 83, "a*": 0, "b*": 1, "C*": 1}, "sunlight_absorbed_by_an_opaque_piece_percent": 34, "daylight_through_a_10_nm_film_percent": 19, "width_of_hyperbolic_range_eV": 0.0, "absorption_of_a_small_sphere_in_water_um2_per_um3": {"400 to 700 nm": 13, "700 to 1350 nm": 4.4}, "mean_interband_ε2_from_800_to_2500_nm": 47}, "ground_state": {"method": "r²SCAN+rVV10", "program": "dft", "energy_above_hull_meV_per_atom": 116, "magnetic_order": "none"}, "notes_on_the_results": {"notes": ["The free electrons' plasma energy is 4.75 eV (5.3 at 19° from a, 5.1 along b and 3.7 at 24° from c). The plasmon is given for light polarised in the direction in which the crystal conducts best. With the transitions between bands, the lowest plasmon lies at 11.29 eV, where that polarisation's ε₁ rises through zero and ε₂, with the free electrons' part, is 1.3.", "For light polarised in the direction in which the crystal conducts best, the ε₂ of the transitions between bands is already over 1 at 0.3 eV, the lowest energy that is looked at, so no onset is given. A clear window, in which it stays under 1 just above the plasmon, is looked for only where the plasmon lies under 5 eV.", "At 633 nm, by axis, ε is −18 + 28i at 14° from a, −4.8 + 27i at 29° from c and −0.60 + 22i along b. Depending on the polarisation, the reflectance runs from 56 to 72%, a contrast of 17 points by the unrounded values.", "The absorption of a small sphere of it in water has no strong, clear peak between 0.5 and 5 eV, but rises to 112 μm² per μm³ by 5 eV. The sphere's plasmon needs ε₁ near −3.5 and a small ε₂.", "From 0.80 eV to 1.13 eV, ε₁ is negative for one polarisation and positive for another, and that is the widest of several such stretches. But to count as hyperbolic it has to be larger in size than ε₂ in both, and no such range is 0.05 eV wide. Within that stretch it comes nearest at 1.00 eV, where ε is −37 + 55i at 24° from a and 4.1 + 46i at 18° from c."]}, "run_times": {"this_property": ["r²SCAN+rVV10 single point with independent-particle optics (9 atoms, 288 k-points, 138 bands, k·p interpolation between the k-points): 46 s on 16 vCPUs (AMD EPYC)."]}}